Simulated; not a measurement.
{"formula": "Y10Ge3Sb3", "space_group": "P-62m", "property": "relaxed structure and formation energy", "method": {"name": "r²SCAN", "program": "dft", "known_error": "On alloys and other crystals with few anions or none in our tests, it missed measured formation enthalpies by 0.05 eV per atom and volumes by 1.5% on average. Its competing phases and elements may have used any of our builds. Put on one zero, their energies agreed within 0.13 meV per atom in nine of ten, but about one magnetic run in fifty ended in another state."}, "notes": ["A learned potential took the relaxation's first steps, and DFT finished it. No distortion of lower symmetry was looked for, except any that an order of spins or orbitals brings, so the crystal may be unstable against one.", "The values with spin–orbit coupling rest on a further run, with no atom moved. All the others leave it out.", "The hull is built from a list of measured and predicted phases of these elements, in the same method. Most of those were relaxed by a learned potential and then loosely by DFT, which in a few left the potential's cell as it was.", "In our tests the cohesive energies of 22 transition metals missed by 0.4 eV per atom on average, and a compound carries its elements' errors in proportion.", "The states at the Fermi level are averaged over about 0.1 eV.", "A label such as Y1 counts that element's sites, in the structure's order.", "The formation energy is relative to hcp Y (ferromagnetic in r²SCAN, unlike the real metal; the moments lower that metal by about 40 meV per Y atom), diamond Ge and rhombohedral Sb.", "Our list of phases has no other structure of this formula, so none was compared."], "values": {"formation_energy_eV_per_atom": -0.995, "energy_above_hull_meV_per_atom": 28, "cohesive_energy_eV_per_atom": 4.77, "band_gap_eV": 0.0, "states_at_fermi_level_per_eV_per_atom": 0.62, "unenhanced_sommerfeld_coefficient_mJ_per_K2_per_mol_of_atoms": 1.47, "density_g_per_cm3": 5.78, "volume_Å3_per_atom": 26.46, "magnetic_order": "none", "formation_energy_with_spin_orbit_eV_per_atom": -0.995, "band_gap_with_spin_orbit_eV": 0.0, "states_at_fermi_level_with_spin_orbit_per_eV_per_atom": 0.62, "dimensions_of_bonding": 3, "is_polar": false, "nearest_neighbours_Å": {"Y–Ge": 2.97, "Y–Sb": 3.0, "Y–Y": 3.11}, "neighbours": {"Y1": "3 Ge (2 at 2.97 and 1 at 3.21 Å), 2 Sb at 3.45 Å and 10 Y (6 at 3.71 and 4 at 3.85 Å)", "Y2": "3 Sb (2 at 3.00 and 1 at 3.17 Å), 2 Ge at 3.44 Å and 10 Y (2 at 3.69, 4 at 3.75 and 4 at 3.85 Å)", "Y3": "8 Y (2 at 3.11 to 3.29 and 6 at 3.71 to 3.75 Å), 3 Ge at 3.12 Å and 3 Sb at 3.15 Å", "Ge": "9 Y at 2.97 to 3.44 Å", "Sb": "9 Y at 3.00 to 3.45 Å"}, "shortest_distances_of_other_pairs_Å": {"Ge–Sb": 3.73}, "lowest_mixture_of_other_formulas": [{"formula": "Y5GeSb2", "space_group": "Pnma", "share_of_atoms": 0.75, "formation_energy_eV_per_atom": -1.055, "structure_is_by_analogy": true}, {"formula": "Y5Ge3", "space_group": "P6_3/mcm", "share_of_atoms": 0.25, "formation_energy_eV_per_atom": -0.927, "structure_is_from": "the Materials Project"}], "energy_above_that_mixture_meV_per_atom": 28}, "structure": {"cell": {"a": 8.741, "c": 6.398}, "sites": [["Y", "3f", 0.2449, 0, 0], ["Y", "3g", 0.7561, 0, 0.5], ["Y", "4h", "1/3", "2/3", 0.243], ["Ge", "3f", 0.6124, 0, 0], ["Sb", "3g", 0.3929, 0, 0.5]], "relaxed_in": "r²SCAN", "before_relaxation": {"source": "a calculated one from the Alexandria database", "space_group": "P-62m", "cell": {"a": 8.766, "c": 6.389}, "sites": [["Y", "3f", 0.2442, 0, 0], ["Y", "3g", 0.7573, 0, 0.5], ["Y", "4h", "1/3", "2/3", 0.2431], ["Ge", "3f", 0.6109, 0, 0], ["Sb", "3g", 0.3943, 0, 0.5]]}}, "notes_on_the_results": {"notes": ["The relaxed crystal is itself among the listed phases, one from Alexandria.", "No lower state came from starting with parallel or opposed spins. The first, coarse run had moments, which died in the relaxation."]}, "run_times": {"relaxation_and_ground_state": ["The learned potential PET-MAD, first guess at the structure, which DFT may not use (16 atoms): 15 s on 4 vCPUs (AMD EPYC).", "r²SCAN single point, 6 runs (16 atoms): from 16 s (96 k-points, light settings) to 61 s (96 k-points, spin-polarised, light settings) on 4 vCPUs (AMD EPYC), summing to 4.4 min.", "r²SCAN single point, 5 runs (spin-polarised, light settings): from 16 s (16 atoms, 96 k-points) to 30 s (32 atoms, 48 k-points) on 16 vCPUs (AMD EPYC), summing to 1.8 min.", "r²SCAN relaxation, 2 runs (16 atoms, 150 k-points, spin-polarised, 5 steps): 63 to 82 s each on 16 vCPUs (AMD EPYC).", "r²SCAN single point with band energies (16 atoms, 150 k-points, bands at 78 k-points): 22 s on 16 vCPUs (AMD EPYC).", "r²SCAN single point with density of states (16 atoms, 80 k-points, 640-point k-mesh for the density of states): 16 s on 16 vCPUs (AMD EPYC).", "r²SCAN+SOC single point with density of states (16 atoms, 80 k-points, 640-point k-mesh for the density of states): 43 s on 16 vCPUs (AMD EPYC).", "Together these used 1.8 vCPU-hours."]}}